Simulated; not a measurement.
{"formula": "BaSrGeS4", "space_group": "P2_1/m", "property": "refractive index and optical absorption", "method": {"name": "r²SCAN+rVV10 by independent particles, moved to HSE06's gap, without excitons, local fields, phonons or spin–orbit coupling", "program": "dft", "known_error": "In our tests on 54 crystals with direct gaps over 1.2 eV, it missed the refractive index measured below the gap by 3% on average, while Abbe numbers were about a quarter too high, and absorption near the edge was often only half the measured."}, "notes": ["The onsets share the error of HSE06's gap. In our tests on 150 semiconductors to which it gave 1 to 4 eV, HSE06 missed the measured gap by 0.3 eV on average, and was up to about 1 eV too narrow in ionic ones.", "The remaining notes are on the crystal's structure and ground state.", "The gap in r²SCAN+rVV10 is typically 20 to 30% too narrow, by our tests."], "structure": {"cell": {"a": 6.724, "b": 6.733, "c": 8.546, "beta": 108.42}, "sites": [["Ba", "2e", 0.2244, 0.25, 0.4287], ["Sr", "2e", 0.2756, 0.25, 0.9479], ["Ge", "2e", 0.7166, 0.25, 0.8045], ["S", "2e", 0.898, 0.25, 0.0686], ["S", "2e", 0.9101, 0.25, 0.6371], ["S", "4f", 0.4998, 0.0051, 0.2503]], "relaxed_in": "r²SCAN+rVV10", "starting_structure": "a calculated one from the Alexandria database"}, "values": {"refractive_index_at_long_wavelengths": 2.19, "electronic_permittivity": 4.79, "refractive_index_at_589_nm": 2.27, "refractive_index_at_589_nm_by_polarisation": {"along b": 2.25, "nearly perpendicular to the bc plane": 2.26, "at 9° from c": 2.3}, "birefringence_at_long_wavelengths": 0.049, "birefringence_at_589_nm": 0.05, "abbe_number": 20, "onset_of_direct_absorption_at_1_per_μm_eV": 3.65, "onset_above_band_gap_eV": 0.11, "onset_of_direct_absorption_at_10_per_μm_eV": 4.46, "direct_absorption_at_589_nm_per_μm": 0, "efficiency_of_an_ideal_solar_cell_0.5_μm_thick_by_direct_absorption_percent": 0.6}, "ground_state": {"method": "r²SCAN+rVV10", "program": "dft", "energy_above_hull_meV_per_atom": 0, "magnetic_order": "none"}, "notes_on_the_results": {"notes": ["Every transition is moved up by 0.68 eV, which makes the least direct gap 3.62 eV, as in HSE06. The band gap in HSE06 is 3.54 eV, and without phonons nothing is absorbed between the two.", "The transition across r²SCAN+rVV10's least direct gap, at Γ, is allowed: its Kane energy 2|p|²/m is 1.25 eV, as a mean over polarisations.", "Some polarisation reaches 1 per μm at 3.62 eV, and at 4.17 eV all of them do, a spread of 0.55 eV. The first polarisation lies along b and the last perpendicular to the ab plane, 90° apart.", "Up to 11 eV, the mean ε₂, smoothed, has a peak of 10 at 7.6 eV."]}, "run_times": {"this_property": ["HSE06 single point with band energies (14 atoms, 24 k-points, bands at 6 k-points): 21 s on 16 vCPUs (AMD EPYC).", "r²SCAN+rVV10 single point with independent-particle optics, 2 runs (14 atoms, 54 k-points): 33 s (1 k-point for the optics, 49 empty bands) and 10 min (87 empty bands) on 4 vCPUs (AMD EPYC).", "Together these used 48 vCPU-minutes."]}}